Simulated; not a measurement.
{"material": "rutile TiO₂, as a (101) film strained 25% of the way to the lattice of RhO₂", "wanted": "its permittivity, soft modes and gap, as a capacitor's dielectric", "series": ["rutile TiO₂, as a (hkl) film strained 25% of the way to the lattice of RhO₂: the film's plane changes", "rutile TiO₂, as a (101) film strained 25% of the way to the lattice of an electrode: the electrode changes", "rutile TiO₂, as a (101) film strained towards the lattice of RhO₂: the share of the misfit changes"], "method": "Plane-wave PAW DFT in VASP 6.6.1 (a patched build, r10), at 0 K and without spin, in a neutral periodic cell, Ti₈O₁₆. It has a cutoff of 600 eV, mostly the GW potentials, a correction for Pulay stress, and 16 k-points, moved a quarter of a step off Γ. The learned potential PET-MAD searched for distortions from 33 shaken starts, and PBEsol relaxed its lowest minimum. Each functional relaxed the atoms and the lattice itself, and went on downhill wherever a vibration at Γ was unstable, alone or with a strain, whose stiffness was taken from the learned potential. So only distortions with this cell's period were tried. The film is a bulk cell with no surfaces, which can stretch and shear out of its plane. Its strain is counted from the stress-free cell's lattice in the same functional, made tetragonal at its own volume, and is positive in tension. The electrode gives only its lattice, which is relaxed in that functional without spin. The misfit is between the two crystals' lattices, each averaged to its ideal phase's symmetry. Force constants are by central differences: along all 69 directions in PBEsol, and along the soft and polar ones (13 in r²SCAN+rVV10 and 13 in the LDA) in the others, with PBEsol's between the rest. Optical permittivities and Born charges are by perturbation theory, which VASP doesn't have for meta-GGAs. So each permittivity that is labelled r²SCAN+rVV10 has that functional's structure and forces, but PBEsol's optical part and Born charges on that structure. For fields of 1 MV/cm, the atoms are relaxed at fixed strain under the field's forces on their zero-field Born charges, with the symmetry that the field leaves. Gaps are on a finer mesh through Γ. A hybrid's is for the r²SCAN+rVV10 structure, as PBEsol's gap there plus the hybrid's change from it on a coarse mesh. The dielectric-dependent hybrid is PBE0 with its share of exact exchange set to 1 over PBEsol's mean optical permittivity there.", "definitions": "Permittivities are relative and at fixed strain, for one domain with classical ions at 0 K, and have no part from moving walls, hopping defects or carriers. a, b and c are the conventional axes of the ideal rutile structure, as this cell deforms them. Where it shears them, values along a, b and c are along the three perpendicular directions that lie nearest to them. A mean is a third of the trace. A numerical range is for every force constant being 0.1 eV/Å² stiffer or softer, and a permittivity is given as over a value where a direction that carries a dipole is too flat to resolve. The permittivity between two fields is the change in electric displacement over the change in field, each applied to the relaxed cell. An axis's soft mode is the lowest transverse vibration that gives at least a tenth of the ions' permittivity along it, or else the one that gives most. Where several give about a tenth, a slight change in the forces can change which that is. Even with no strain, a film's plane can split equal vibrations, and so their share. A negative frequency is an imaginary one. A polar distortion is one that allows a polarisation which the ions on their ideal sites wouldn't, and may be only a dopant's off-centring. Shifts are from the nearest ideal sites, less the anions' mean shift. Their polarisation has no part from the electrons, and includes that of the atoms that move around a dopant or vacancy, which isn't ferroelectricity. Space groups hold within 0.012 Å, and coordinations are Hoppe's effective ones. A cell's framework is the bonds of the cations on Ti's sites, up to 1.3 times each one's mean length. The cell counts as its phase while it keeps most of the ideal framework's bonds, gains few others, and keeps roughly its shape, so it may be tilted, distorted, or rebuilt around a dopant.", "known_errors": ["Against measurements, where the first method is judged by marks that were set beforehand. In these checks alone, a cell with any polar distortion counts as having a 1/ε of 0, since none of the measured crystals is ferroelectric.", "1/ε of rutile, anatase, SnO₂ and GeO₂ at room temperature, in r²SCAN+rVV10, PBEsol and the LDA: 7 values are off by a mean 27%, 31% and 21%, or with signs −23%, −31% and −19% (mark 20%). That misses.", "1/ε of rutile, titanates and BaZrO₃ under 50 K, in r²SCAN+rVV10, PBEsol and the LDA: 6 values are off by a mean 32%, 49% and 31%, or with signs −27%, −49% and −2.7% (mark 20%). That misses.", "1/ε between undoped oxides or their axes, in r²SCAN+rVV10, PBEsol and the LDA: 20 changes are off by 23%, 24% and 26% of their mean size (mark 50%); the sign is right in 20, 20 and 20 of 20 (mark 80%). That passes. Scored again afterwards, with each polar cell's own permittivity: 20 changes are off by 24%, 26% and 26% of their mean size; the sign is right in 20, 19 and 20 of 20.", "Anatase's soft mode under strain, with no measurement on strained rutile, in r²SCAN+rVV10, PBEsol and the LDA: 3 changes are off by 113%, 121% and 62% of their mean size (mark 50%); the sign is right in 3, 3 and 3 of 3 (mark 100%). That misses.", "SrTiO₃'s permittivity between ±1 MV/cm at room temperature, from a fit that is probably extrapolated, and which of two directions in rutile a field lowers more, in r²SCAN+rVV10, PBEsol and the LDA: 1 value is off by 39%, 54% and 17%, or with signs 39%, 54% and 17% (mark 30%); the sign is right in 1, 1 and 1 of 1 (mark 100%). That misses.", "Undoped oxides' soft modes at room temperature, in r²SCAN+rVV10, PBEsol and the LDA: 11 values are off by a mean 17%, 27% and 15%, or with signs −14%, −27% and −9% (mark 15%). That misses.", "Lattice constants from rutile to RuO₂, IrO₂ and SnO₂, in r²SCAN+rVV10, PBEsol and the LDA: 6 changes are off by 10%, 17% and 16% of their mean size (mark 20%); the sign is right in 6, 6 and 6 of 6 (mark 100%). That passes.", "Undoped oxides' lattice constants at room temperature, in r²SCAN+rVV10, PBEsol and the LDA: 12 values are off by a mean 0.2%, 0.3% and 1.2%, or with signs −0.2%, −0.3% and −1.2% (mark 0.5%). That passes.", "Undoped oxides' optical permittivity, which for the first method is PBEsol's on its structure, in r²SCAN+rVV10, PBEsol and the LDA: 7 values are off by a mean 15%, 16% and 15%, or with signs 15%, 16% and 15% (mark 10%). That misses.", "Undoped oxides' gaps, mostly optical ones, in HSE06, the dielectric-dependent hybrid, r²SCAN+rVV10, PBEsol and the LDA: 18 values are off by a mean 8%, 6%, 29%, 42% and 40%, or with signs −2.6%, 3.0%, −29%, −42% and −40% (mark 10%); 11 changes are off by 38%, 20%, 38%, 48% and 43% of their mean size (mark 50%); the sign is right in 10, 11, 10, 9 and 10 of 11 (mark 80%). That passes.", "Undoped rutile TiO₂ is much too soft here. Its permittivity in r²SCAN+rVV10 is about 270 along a and 440 along c, against a measured 90 and 167 at room temperature, and 115 and 251 at 4 K (Samara and Peercy). So it probably turns polar too readily with strain or dopants. In PBEsol even the stress-free crystal distorts, by its vibration at (½, ½, ¼), which the real one doesn't.", "A ferroelectric cell's permittivity is that of one frozen domain. So a dopant or strain that makes it more polar can lower it here, and yet raise it at room temperature, by bringing the Curie point nearer. No such permittivity has a check against measurements.", "A finer k-mesh moved a soft mode's force constant by up to 0.1 eV/Å² in rutile, anatase and SrTiO₃, which is about 3% of a permittivity of 100, and 30% of one of 1,000. Equivalent axes can differ by as much. Four cases were repeated whole on finer meshes, which moved their gaps by under 1%.", "In the first 63 repeats in Quantum ESPRESSO, with other potentials, PBEsol's 1/ε differed by a median 3%. Soft crystals differed more: KTaO₃'s permittivity was about 330 here and 2,500 there, and BaO's 109 and 75.", "The learned potential slightly favours polar forms. Of the first 135 cells that were searched again from another seed, two ended lower, by 1 and 4 meV per formula unit. "], "doubts": ["Some of these results are doubtful; see the notes after them."], "static_permittivity_normal_to_the_film": {"r²SCAN+rVV10": 361, "LDA": 277}, "static_permittivity_along_a_b_c": {"r²SCAN+rVV10": [254, 228, 379], "LDA": [190, 171, 295]}, "mean_static_permittivity": {"r²SCAN+rVV10": 287, "LDA": 219}, "principal_static_permittivities": {"r²SCAN+rVV10": [228, 250, 382], "LDA": [171, 188, 297]}, "optical_permittivity_along_a_b_c": {"LDA": [7.49, 7.44, 8.85]}, "normal to the film": {"static_permittivity's_numerical_range": {"r²SCAN+rVV10": [336, 390], "LDA": [263, 293]}, "permittivity_between_fields_of_±1_MV_per_cm": {"r²SCAN+rVV10": 265, "LDA": 231}, "polarisation_gained_in_each_field_uC_per_cm2": {"r²SCAN+rVV10": [23.39, 23.39], "LDA": [20.33, 20.33]}, "energy_stored_in_each_field_J_per_cm3": {"r²SCAN+rVV10": [10.13, 10.13], "LDA": [9.25, 9.25]}}, "soft_mode_along_a_b_c_per_cm": {"r²SCAN+rVV10": [111, 121, 111], "LDA": [128, 138, 128]}, "its_share_of_the_ions'_permittivity": {"r²SCAN+rVV10": [0.48, 0.98, 0.58], "LDA": [0.48, 0.96, 0.57]}, "gap_eV": {"r²SCAN+rVV10": 2.21, "LDA": 1.84, "HSE06": 3.41, "dielectric-dependent hybrid": 3.01}, "dielectric-dependent_hybrid's_share_of_exact_exchange": 0.127, "space_group": {"r²SCAN+rVV10": "P2_1/c", "PBEsol": "P2_1/c", "LDA": "P2_1/c"}, "a_b_c_A": {"r²SCAN+rVV10": [4.588, 4.556, 2.954], "LDA": [4.556, 4.521, 2.922]}, "angles_deg": {"r²SCAN+rVV10": [90.0, 89.8, 90.0], "LDA": [90.0, 89.7, 90.0]}, "volume_per_formula_unit_A3": {"r²SCAN+rVV10": 30.87, "LDA": 30.1}, "mean_polar_shift_of_Ti_along_a_b_c_A": {"r²SCAN+rVV10": [0.0, 0.0, 0.0], "LDA": [0.0, 0.0, 0.0]}, "as_a_film": {"normal_along_a_b_c": [0.54, 0.0, 0.84], "electrode's_a_c_A": {"r²SCAN+rVV10": [4.472, 3.085], "LDA": [4.428, 3.061]}, "strain_of_a_c_that_sets_the_plane_percent": {"r²SCAN+rVV10": [-0.61, 1.14], "LDA": [-0.68, 1.21]}, "mean_stress_in_the_plane_GPa": {"r²SCAN+rVV10": -1.3, "LDA": -1.5}, "energy_over_the_stress-free_cell_meV_per_formula_unit": {"r²SCAN+rVV10": 0.9, "LDA": 1.0}}, "what_explains_them_in_r²SCAN+rVV10": {"by_element": {"Ti": {"mean_bond_A": 1.952, "shortest_bond_A": 1.944, "coordination": 6.0, "largest_shift_A": 0.0}, "O": {"largest_shift_A": 0.01}}, "framework's_bonds": {"ideal": 48, "lost": 0, "new": 0}, "valence_edge": {"over_the_mean_potential_at_the_oxygen_cores_eV": 122.79, "elements'_shares": {"O": 0.97}}, "conduction_edge": {"over_the_mean_potential_at_the_oxygen_cores_eV": 125.0, "elements'_shares": {"Ti": 0.96}}}, "changes": {"from": "rutile TiO₂, as a (101) film at 0% biaxial strain", "1000 over the static permittivity normal to the film": {"r²SCAN+rVV10": 0.2, "LDA": 0.2, "methods_agree_on_the_sign": "too close to tell"}, "1000 over the mean static permittivity": {"r²SCAN+rVV10": 0.4, "LDA": 0.5, "methods_agree_on_the_sign": "no"}, "the permittivity between fields of ±1 MV/cm normal to the film": {"r²SCAN+rVV10": -8.0, "LDA": -7.0, "methods_agree_on_the_sign": "yes"}, "the gap, in eV": {"r²SCAN+rVV10": 0.0, "LDA": 0.0, "HSE06": 0.01, "dielectric-dependent hybrid": 0.01, "methods_agree_on_the_sign": "too close to tell"}}, "r²SCAN+rVV10_structure": {"cell_A": [[4.588, 4.556, -0.031], [4.588, -4.556, -0.031], [-4.653, 0.0, -5.876]], "fractional_positions": {"Ti": "0.3750 0.8750 0.7500; 0.1250 0.6250 0.2500; 0.8750 0.3750 0.7500; 0.2500 0.2500 0.5000; 0.6250 0.1250 0.2500; 0.0000 0.0000 0.0000; 0.7500 0.7500 0.5000; 0.5000 0.5000 0.0000", "O": "0.3767 0.1791 0.7497; 0.3733 0.5709 0.7503; 0.0541 0.7517 0.4997; 0.4459 0.7483 0.5003; 0.1233 0.3209 0.2503; 0.1267 0.9291 0.2497; 0.1959 0.4983 0.0003; 0.8733 0.0709 0.7503; 0.8767 0.6791 0.7497; 0.5541 0.2517 0.4997; 0.9459 0.2483 0.5003; 0.6267 0.4291 0.2497; 0.3041 0.0017 0.9997; 0.6959 0.9983 0.0003; 0.6233 0.8209 0.2503; 0.8041 0.5017 0.9997"}}, "notes_on_the_results": {"doubts": ["In PBEsol a vibration that carries a dipole is so soft that the static permittivity normal to the film is uncertain by more than 20%.", "The functionals differ more than twofold on the static permittivity normal to the film.", "In PBEsol a vibration is so flat that the space group, and the directions of any tilts or polarisation, aren't settled."]}, "run_times": ["a search with the learned potential PET-MAD, 3 runs (12 to 24 atoms): 54 to 106 s each on 16 vCPUs (AMD EPYC).", "PBEsol relaxation in VASP, 7 runs (12 to 24 atoms): 142 to 986 s each on 16 vCPUs (AMD EPYC, Intel Xeon).", "PBEsol forces on displaced atoms in VASP, 10 runs (24 atoms): 512 to 931 s each on 16 vCPUs (AMD EPYC, Intel Xeon).", "r²SCAN+rVV10 relaxation in VASP, 4 runs (12 to 24 atoms): 689 to 1,550 s each on 16 vCPUs (AMD EPYC, Intel Xeon).", "PBEsol permittivity and Born charges by perturbation theory in VASP, 3 runs (24 atoms): 873 to 1,233 s each on 16 vCPUs (AMD EPYC, Intel Xeon).", "r²SCAN+rVV10 forces on displaced atoms in VASP, 5 runs (24 atoms): 664 to 926 s each on 16 vCPUs (AMD EPYC, Intel Xeon).", "r²SCAN+rVV10 relaxation under constant forces in VASP, 2 runs (24 atoms): 918 to 1,270 s each on 16 vCPUs (AMD EPYC, Intel Xeon).", "r²SCAN+rVV10 levels on a fine mesh in VASP (24 atoms): 506 s on 16 vCPUs (AMD EPYC).", "PBEsol relaxation under constant forces in VASP (24 atoms): 733 s on 16 vCPUs (AMD EPYC).", "PBEsol levels on a fine mesh in VASP, 3 runs (24 atoms): 175 to 295 s each on 16 vCPUs (AMD EPYC).", "LDA relaxation in VASP, 3 runs (12 to 24 atoms): 169 to 1,297 s each on 16 vCPUs (AMD EPYC, Intel Xeon).", "LDA forces on displaced atoms in VASP, 2 runs (24 atoms): 286 to 912 s each on 16 vCPUs (AMD EPYC, Intel Xeon).", "LDA permittivity and Born charges by perturbation theory in VASP (24 atoms): 766 s on 16 vCPUs (Intel Xeon).", "LDA relaxation under constant forces in VASP (24 atoms): 193 s on 16 vCPUs (Intel Xeon).", "LDA levels on a fine mesh in VASP (24 atoms): 130 s on 16 vCPUs (Intel Xeon).", "HSE06 single point in VASP, 2 runs (24 atoms): 667 to 744 s each on 32 vCPUs (AMD EPYC).", "dielectric-dependent hybrid single point in VASP (24 atoms): 578 s on 32 vCPUs (Intel Xeon)."]}